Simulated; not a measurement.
{"material": "amorphous Sb₃₅Ge₁₃Se₂₇Te₂₅", "nominal_atomic_percent": {"Ge": 13.0, "Sb": 35.0, "Se": 27.0, "Te": 25.0}, "how_its_cells_were_made": "A learned potential (a NEP) cooled 6 melts of about 100 atoms (starting temperature 1200 K) at 0.7 to 2.1 K/ps, under 0.3 GPa, and another, PET-MAD, annealed them. VASP, in r²SCAN+rVV10 without spin, then relaxed each glass's atoms and volume at 0 K. The melts were cooled under a load, which was chosen to bring six trial glasses near their measured densities. So fast a quench leaves more disorder than a real glass has, and the composition may really crystallise or unmix.", "cell": "Number 5 of 6. One cell's values scatter about the glass's.", "atoms_in_the_cell": {"Ge": 13, "Sb": 34, "Se": 26, "Te": 24}, "structure": {"method": "A learned potential's quench, last relaxed in r²SCAN+rVV10 by our DFT code.", "cubic_cell_side_angstrom": 14.484, "positions_angstrom": {"Ge": [[3.81, 0.69, 0.52], [12.72, 5.9, 2.14], [7.56, 4.46, 6.56], [12.9, 7.27, 10.51], [9.31, 7.66, 6.52], [3.07, 12.67, 8.26], [10.24, 6.8, 1.9], [8.85, 8.4, 13.13], [10.57, 0.22, 10.74], [2.7, 11.55, 5.07], [5.24, 8.24, 12.47], [9.56, 0.57, 7.01], [4.24, 9.74, 10.52]], "Sb": [[10.75, 5.77, 8.03], [7.08, 13.4, 4.34], [13.75, 2.01, 11.92], [10.99, 2.84, 6.75], [4.04, 5.21, 3.19], [12.13, 13.79, 12.86], [5.77, 9.62, 3.51], [1.37, 7.92, 12.06], [5.86, 2.57, 0.66], [1.79, 13.47, 12.29], [9.58, 4.45, 4.83], [6.01, 7.09, 0.6], [9.89, 3.56, 13.52], [5.39, 2.82, 6.79], [7.6, 0.36, 14.17], [1.82, 2.99, 10.57], [14.11, 0.52, 8.39], [12.91, 10.56, 1.27], [4.76, 11.72, 0.24], [3.19, 4.42, 5.83], [7.81, 0.33, 10.95], [11.66, 10.44, 8.53], [5.2, 5.98, 9.29], [13.45, 4.49, 13.4], [10.07, 10.38, 11.8], [13.79, 13.76, 5.74], [1.13, 13.0, 2.14], [1.67, 4.95, 14.33], [9.03, 2.41, 2.91], [1.12, 0.62, 0.17], [2.14, 7.45, 3.34], [0.29, 3.23, 5.01], [12.0, 8.92, 4.87], [7.05, 11.09, 8.46]], "Se": [[3.13, 2.62, 12.68], [1.95, 9.27, 9.95], [10.57, 11.81, 13.88], [7.56, 9.2, 0.48], [3.93, 6.33, 11.6], [6.98, 6.78, 6.65], [4.84, 13.84, 13.19], [13.29, 8.9, 12.1], [11.31, 11.14, 6.09], [4.27, 12.18, 10.27], [0.15, 6.9, 1.02], [4.09, 13.28, 2.25], [11.06, 13.77, 8.51], [10.78, 6.28, 10.62], [11.43, 2.49, 10.67], [10.14, 1.16, 0.05], [4.57, 12.51, 6.48], [10.56, 6.94, 13.93], [8.74, 4.1, 8.63], [0.35, 5.87, 10.68], [9.56, 14.13, 4.78], [8.4, 4.33, 1.16], [4.97, 3.35, 9.29], [5.35, 9.11, 8.49], [7.35, 7.37, 11.58], [12.58, 3.64, 1.28]], "Te": [[7.9, 12.76, 1.67], [2.49, 0.79, 8.47], [10.53, 9.57, 2.52], [12.68, 13.27, 1.92], [1.93, 3.34, 2.13], [2.07, 11.1, 13.78], [12.37, 1.59, 4.48], [13.21, 8.09, 8.02], [9.13, 9.06, 8.82], [1.02, 11.4, 7.27], [3.78, 8.9, 5.36], [7.52, 3.09, 11.99], [13.39, 5.72, 4.73], [13.89, 12.41, 11.11], [7.25, 0.14, 8.08], [6.74, 6.97, 3.41], [1.68, 0.13, 4.52], [7.75, 10.64, 5.23], [2.82, 6.39, 7.76], [14.22, 3.32, 7.84], [6.26, 2.0, 3.46], [7.53, 11.56, 11.39], [3.52, 8.44, 1.05], [14.37, 10.04, 3.73]]}}, "density": {"method": "The volume that VASP's r²SCAN+rVV10 gave after the learned potential's quench.", "known_error": "It was about 4% under the measured density in 32 chalcogenide glasses and films.", "g_per_cm3": 5.57}, "thermal_conductivity": {"method": "Calculated by the harmonic theory of Allen and Feldman, in r²SCAN+rVV10 without spin, by our plane-wave PAW DFT code. That relaxed the cell's atoms again at its volume, to 0.003 eV/Å, and found its force constants by perturbation theory, at 300 eV and Γ. They were interpolated to 4×4×4 wavevectors, with the long-ranged forces of the Born charges. A mode's diffusivity sums its couplings to the others by the heat flux, and we gave that sum's delta function a Gaussian's standard deviation of 0.32 meV, which is four spacings of the lower half of the modes. The modes have Bose–Einstein statistics, and the structure is frozen at every temperature. Anharmonicity, the long free paths of sound waves, any electrons' heat and a film's interfaces are left out.", "known_error": "It usually reads low, and it failed its check on changes. For about 35 chalcogenide glasses and films at room temperature, it gave a median of about 0.75 of the measured value, and 0.6 to 1.15 for eight in ten. Most bulk selenides read about 0.7, as did Ge₂Sb₂Te₅, the best-measured film, while one laboratory's films and two Te-rich glasses mostly read high. It followed the changes among bulk Ge–Ga–Se glasses, but among like tellurides it did worse than assuming none. Other temperatures are unchecked, and many such glasses soften or crystallise below 600 K.", "at_300_k_w_per_m_k": 0.158, "along_x_y_and_z_at_300_k_w_per_m_k": [0.157, 0.151, 0.167], "by_temperature_w_per_m_k": {"100 K": 0.148, "150 K": 0.154, "200 K": 0.156, "250 K": 0.158, "300 K": 0.158, "400 K": 0.159, "500 K": 0.159, "600 K": 0.159}}, "dielectric_response": {"method": "Perturbation theory in r²SCAN+rVV10 by our DFT code, on one shifted k-point, with the ions' part from the harmonic modes at Γ. One soft mode can dominate that part in a cell.", "known_error": "These weren't checked against measurements, and defect levels in a quenched cell's gap can inflate them. In 99 chalcogenide cells the electronic constant was a median 6% above that of a method in VASP, and the static one 9%. In this cell, the program warned that the k-points may be too few for this response.", "electronic_dielectric_constant": 16.4, "static_dielectric_constant": 34.1, "mean_born_charges_e": {"Ge": 2.19, "Sb": 2.49, "Se": -2.45, "Te": -2.05}}, "notes_on_the_results": {"remarks": ["1 of the 6 melts showed Bragg peaks at first, and ended amorphous only when cooled again, faster."]}, "run_times": ["r²SCAN+rVV10 relaxation, perturbation theory with a field and Allen–Feldman sums in our DFT code (97 atoms): 1,103 s on 16 vCPUs (AMD EPYC)."]}